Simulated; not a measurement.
{"material": "A free film of α (corundum, R-3c) Al2O3 with (10-10) faces, 12 layers of cations thick, at +2% biaxial strain, bare", "series": ["A free film of α (corundum, R-3c) Al2O3 with (10-10) faces, 12 layers of cations thick, bare. What changes is the strain."], "method": "Plane-wave PAW DFT in VASP 6.6.1, with static nuclei and a 600 eV cutoff, on a neutral periodic film of Al48O72 with 14 Å of vacuum and a dipole correction. It was cut from the crystal's r²SCAN+rVV10 structure (indexed on a cell of 4.750, 4.750 and 12.963 Å at 90.0°, 90.0° and 120.0°), with a face of 4.845 × 13.222 Å at 90.0°. Energies are on a 2×1 k-mesh that is shifted off Γ. There is no vibrational energy, substrate or electrode. The learned potential PET-MAD, with an electrostatic term of ours, relaxed 2651 arrangements of a face on 5 cuts of the crystal, with the inside held, and then 80 whole films. It also relaxed 16 starts made from the forms that like films take at another thickness or strain, in a smaller cell or in a like compound. With steps from PET-MAD, r²SCAN+rVV10 relaxed 6 structures, and this is the lowest that keeps the phase. The others ended +0.02, +0.41, +0.42, +0.43 and +0.50 eV from it. No larger cell was searched, and no other phase unless this film or a like one fell into it. Every atom was free, with no symmetry. The other functionals' values are single points on that structure and on its crystal's. By our own marks, a film keeps its phase if at most a twentieth of its middle layers' bonds break, as few are new, and as vectors they lie within 0.35 Å of the crystal's on average. A bond that moves by over 1.2 Å counts as broken.", "known_errors": ["r²SCAN+rVV10's bare surface energies, as means over Wulff shapes, against 17 measured on oxides, nearly all by calorimetry on powders: 28% off on average (our mark is 25%), and 7 are too large in size; the changes between them are 79% off (mark 50%), and 37 of 49 go the right way. This missed our marks. The measurements disagree too: monoclinic ZrO2 has 3.45 J/m² by its heat of solution (Radha et al., 2009), and 1.93 by that of adsorbing water (Drazin and Castro, 2015).", "r²SCAN+rVV10's shifts of the outer atoms, against 18 from diffraction on TiO2, Al2O3, MgO and ZnO: 64% off on average (our mark is 40%), and 12 are too large in size; 16 of 18 have the right sign. This missed our marks.", "The crystals' ionisation energies in HSE06, one-shot or self-consistent, against 9 from photoemission on oxides and GaN: 7% off on average (our mark is 10%), and 3 are too large in size; the changes between them are 71% off (mark 50%), and 24 of 27 go the right way. This missed our marks.", "A search with twice the effort, from another seed, found a lower form, by over 0.02 J/m², in 0 of 40 bare films that keep their phase. The largest gain was 0.00 J/m², or 0% of their mean surface energy.", "The records give the forms so found, but a film with no such start may have missed as much.", "In PBEsol, Quantum ESPRESSO's energies for each area differ from VASP's by 1.1% on average, in 82 of our bare films.", "On average over the 27 of our bare Al2O3 films that had both, one-shot HSE06 differs from self-consistent HSE06 by 0.2% in the energy for each area, +0.06 eV (+0.8%) in the ionisation energy and -0.01 eV (-0.2%) in the gap."], "doubts": ["Some of these results are doubtful; see the notes after them."], "thickness_at_the_crystal's_density_nm": 1.63, "r²SCAN+rVV10_phase": "Of the 152 bonds that its middle has as cut, it has broken 0, and it has made 0 new. As vectors they lie 0.05 Å from the crystal's. The coordination there is 5.8. So it keeps its phase.", "energies": {"about": "The film's energy over that of its crystal under the same strain, for the area of its two faces, so it's their mean.", "surface_energy_J_per_m2": {"r²SCAN+rVV10": 2.517, "r²SCAN": 2.25, "PBEsol": 2.187, "LDA": 2.4, "spread_as_percent_of_the_main_value": 13}, "the_compound's_usual_phase": "α (corundum, R-3c)", "the_film's_energy_over_that_phase's_crystal_meV_per_cation": {"r²SCAN+rVV10": 447.5, "r²SCAN": 398.6, "PBEsol": 377.6, "LDA": 434.9}, "its_own_crystal's_part_of_that_meV_per_cation": {"r²SCAN+rVV10": 28.1, "r²SCAN": 23.7, "PBEsol": 13.3, "LDA": 35.0}}, "r²SCAN+rVV10_stress": {"about": "The film's stress beyond its crystal's, as the mean of its two faces. It's positive where a face would shrink, and x is along the cell's first axis.", "surface_stress_N_per_m": {"xx": -4.29, "yy": -4.14, "xy": 0.0}, "the_crystal's_own_GPa": {"xx": 9.96, "yy": 10.62, "xy": 0.0}}, "levels_eV": {"the_top's_vacuum_over_the_bottom's": {"r²SCAN+rVV10": 0.0, "r²SCAN": 0.0, "PBEsol": 0.0, "LDA": 0.0}}, "r²SCAN+rVV10_structure": {"about": "Coordinations are Hoppe's effective ones, with their weighted bond lengths. An anion's charge is Bader's, with its hydrogens'. A face's anions are those down to 1.2 Å under its outer layer of cations.", "space_group_within_0.05_A": "P2", "its_cut_leaves_two_like_faces": true, "the_crystal": {"coordination": 5.8, "bond_A": 1.915, "bader_charge_e": 2.52, "anions": ["6 O on 4 cations at 1.93 Å, -1.68 e"]}, "layers_of_cations_from_the_top": {"coordination": [4.6, 4.8, 5.5, 5.7, 5.8, 5.8, 5.8, 5.8, 5.7, 5.5, 4.8, 4.6], "bond_A": [1.825, 1.856, 1.899, 1.914, 1.915, 1.913, 1.913, 1.915, 1.914, 1.899, 1.856, 1.825], "bader_charge_e": [2.49, 2.5, 2.51, 2.52, 2.52, 2.52, 2.52, 2.52, 2.52, 2.51, 2.5, 2.49]}, "each_face's_anions_and_any_foreign_ones_inside": {"top": ["1 O on 2 cations at 1.70 Å, -1.61 e", "6 O on 3 cations at 1.82 Å, -1.65 e", "1 O on 4 cations at 1.90 Å, -1.69 e", "1 O on 5 cations at 2.02 Å, -1.71 e"], "bottom": ["1 O on 2 cations at 1.70 Å, -1.61 e", "6 O on 3 cations at 1.82 Å, -1.65 e", "1 O on 4 cations at 1.90 Å, -1.69 e", "1 O on 5 cations at 2.02 Å, -1.71 e"]}, "cell_A": [[4.845, 0.0, 0.0], [0.0, 13.222, 0.0], [0.0, 0.0, 33.0]], "fractional_positions": {"O": "0.6061 0.1029 0.7877; 0.7980 0.8990 0.7506; 0.1034 0.0976 0.7473; 0.1943 0.7548 0.7402; 0.3313 0.2369 0.7099; 0.6699 0.0877 0.7084; 0.3413 0.9199 0.7074; 0.7286 0.7477 0.7045; 0.3634 0.5902 0.6984; 0.8417 0.2520 0.6696; 0.8253 0.5872 0.6653; 0.1762 0.7567 0.6644; 0.2069 0.0870 0.6635; 0.8511 0.9230 0.6630; 0.1764 0.4275 0.6584; 0.6615 0.0884 0.6287; 0.7019 0.4239 0.6253; 0.3652 0.5930 0.6232; 0.3146 0.9230 0.6231; 0.3491 0.2574 0.6212; 0.6721 0.7576 0.6192; 0.8582 0.9237 0.5857; 0.8125 0.2573 0.5847; 0.1603 0.4238 0.5841; 0.2099 0.7581 0.5805; 0.1626 0.0906 0.5797; 0.8612 0.5908 0.5783; 0.3580 0.2562 0.5454; 0.6682 0.7567 0.5433; 0.7054 0.0901 0.5421; 0.3178 0.5914 0.5394; 0.6609 0.4239 0.5382; 0.3601 0.9242 0.5379; 0.1650 0.0893 0.5041; 0.8579 0.5891 0.5021; 0.2046 0.4232 0.5000; 0.8185 0.9232 0.5000; 0.8579 0.2573 0.4979; 0.1649 0.7571 0.4958; 0.3600 0.9221 0.4621; 0.6607 0.4225 0.4618; 0.3177 0.2550 0.4605; 0.7052 0.7562 0.4578; 0.6680 0.0897 0.4566; 0.3578 0.5902 0.4546; 0.8610 0.2555 0.4217; 0.1623 0.7558 0.4202; 0.2097 0.0882 0.4194; 0.1599 0.4225 0.4158; 0.8121 0.5891 0.4152; 0.8579 0.9226 0.4143; 0.6717 0.0887 0.3807; 0.3486 0.5890 0.3787; 0.3142 0.9234 0.3769; 0.3648 0.2534 0.3767; 0.7013 0.4224 0.3747; 0.6611 0.7579 0.3713; 0.1757 0.4188 0.3416; 0.8507 0.9233 0.3369; 0.2065 0.7593 0.3365; 0.1757 0.0897 0.3356; 0.8247 0.2591 0.3347; 0.8411 0.5943 0.3303; 0.3627 0.2562 0.3016; 0.7280 0.0987 0.2954; 0.3409 0.9265 0.2926; 0.6693 0.7585 0.2916; 0.3306 0.6094 0.2901; 0.1937 0.0914 0.2598; 0.1032 0.7488 0.2528; 0.7974 0.9472 0.2494; 0.6061 0.7429 0.2123", "Al": "0.8131 0.0287 0.7582; 0.4281 0.1491 0.7474; 0.5059 0.8223 0.7350; 0.0168 0.8526 0.7058; 0.0534 0.6602 0.7009; 0.0144 0.1609 0.6993; 0.5024 0.9873 0.6655; 0.5089 0.1954 0.6637; 0.5249 0.6872 0.6624; 0.4866 0.4969 0.6613; 0.0073 0.3260 0.6290; 0.0065 0.0229 0.6234; 0.0155 0.5223 0.6229; 0.0157 0.8217 0.6213; 0.5050 0.3591 0.5836; 0.5091 0.1559 0.5827; 0.5128 0.8584 0.5822; 0.5166 0.6560 0.5794; 0.0094 0.1941 0.5434; 0.0139 0.9897 0.5406; 0.0085 0.4879 0.5403; 0.0146 0.6907 0.5401; 0.5113 0.0249 0.5010; 0.5104 0.3222 0.5007; 0.5105 0.5242 0.4993; 0.5113 0.8215 0.4990; 0.0145 0.1556 0.4599; 0.0084 0.3584 0.4596; 0.0138 0.8566 0.4593; 0.0091 0.6523 0.4566; 0.5163 0.1903 0.4205; 0.5125 0.9879 0.4178; 0.5087 0.6905 0.4173; 0.5045 0.4872 0.4163; 0.0154 0.0247 0.3786; 0.0149 0.3240 0.3770; 0.0060 0.8235 0.3766; 0.0067 0.5203 0.3710; 0.4859 0.3495 0.3387; 0.5244 0.1591 0.3375; 0.5084 0.6510 0.3363; 0.5019 0.8591 0.3344; 0.0139 0.6854 0.3007; 0.0528 0.1861 0.2990; 0.0163 0.9937 0.2941; 0.5054 0.0240 0.2649; 0.4275 0.6970 0.2525; 0.8125 0.8174 0.2418"}}, "notes_on_the_results": {"doubts": ["It was cut through a plane of cations, which left at least one face grooved or stepped, with its outer plane only partly filled. Its layers here are equal groups of cations in order of their heights as cut, and one may span two planes. Its faces have since rearranged, and a cation has moved by 2.6 Å."]}, "run_times": ["a crystal's r²SCAN+rVV10 relaxation in VASP, with steps from PET-MAD, 2 runs (10 atoms): 409 to 794 s each on 8 vCPUs (AMD EPYC, Intel Xeon).", "a search of the faces with the learned potential PET-MAD, 6 runs (120 atoms): 284 to 1,155 s each on 16 vCPUs (AMD EPYC, Intel Xeon).", "a film's r²SCAN+rVV10 relaxation in VASP, with steps from PET-MAD, 6 runs (120 atoms): 794 to 1,694 s each on 32 vCPUs (AMD EPYC, Intel Xeon).", "relaxations with the learned potential PET-MAD, 4 runs (120 atoms): 48 to 79 s each on 8 vCPUs (AMD EPYC, Intel Xeon).", "a film's single points in VASP, in r²SCAN+rVV10, r²SCAN, PBEsol and the LDA, with Bader's charges by critic2 (120 atoms): 2,105 s on 32 vCPUs (Intel Xeon).", "a crystal's single points in VASP, in r²SCAN+rVV10, r²SCAN, PBEsol and the LDA, with Bader's charges by critic2, 3 runs (10 atoms): 185 to 392 s each on 8 vCPUs (AMD EPYC, Intel Xeon).", "a crystal's one-shot HSE06 single point in VASP, after one in r²SCAN+rVV10 (10 atoms): 212 s on 8 vCPUs (AMD EPYC).", "a crystal's one-shot HSE06 single point in VASP, after one in r²SCAN+rVV10, 2 runs (10 atoms): 375 to 536 s each on 16 vCPUs (AMD EPYC)."]}